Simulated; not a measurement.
{"formula": "NdZnSbO", "space_group": "P4/nmm", "property": "band gap", "method": {"name": "HSE06, without phonons or spin–orbit coupling", "program": "our DFT code", "known_error": "In our tests on six semiconductors with 4f electrons in the core, HSE06's gap was narrower than the measured one, mostly an edge of absorption, by 0.35 eV on average and by up to 0.6."}, "notes": ["HSE06's band edges were sought on its k-mesh, at points where the ground state's bands lie at or near their edges, and where its own levels pointed to a narrower gap. So a place that symmetry doesn't fix is usually taken from those bands, and is only rough.", "Real 4f levels can lie within the gap, and absorb light below it.", "Spin–orbit coupling, which is left out, may narrow this gap.", "Coordinates of k are in the reciprocal axes of the conventional cell.", "The remaining notes are on the crystal's structure and ground state.", "Nd is calculated as trivalent, with its 4f electrons held in the core, so their moment and levels are left out. Its PAW file is pslibrary's, regenerated with an added f projector that was set by agreement with VASP.", "The ground state's band edges weren't searched for again with spin–orbit coupling, so its gap with that may be too wide. The ground state's two gaps alone don't show whether spin–orbit coupling has inverted the bands.", "The ground state's values with spin–orbit coupling are our DFT code's without it, plus the changes that VASP finds in r²SCAN, since our DFT code can't add it with our PAW files that hold 4f electrons in the core."], "structure": {"origin_choice": 2, "cell": {"a": 4.171, "c": 9.57}, "sites": [["Nd", "2c", 0.25, 0.25, 0.3829], ["Zn", "2a", 0.75, 0.25, 0], ["Sb", "2c", 0.25, 0.25, 0.8191], ["O", "2b", 0.75, 0.25, 0.5]], "relaxed_in": "r²SCAN", "starting_structure": "a calculated one from the Materials Project"}, "values": {"band_gap_eV": 0.82, "gap_type": "indirect, but nearly direct", "valence_top_at": "near k = (0.14, 0, 0)", "conduction_bottom_at": "Γ", "least_direct_gap_eV": 0.83, "least_direct_gap_at": "Γ", "band_gap_with_spin_orbit_eV": null}, "ground_state": {"method": "r²SCAN", "program": "our DFT code", "energy_above_hull_meV_per_atom": 0, "band_gap_eV": 0.46, "band_gap_with_spin_orbit_eV": 0.22, "magnetic_order_without_4f_moments": "none"}, "notes_on_the_results": {"notes": ["At their nearest, the two edges' k-points lie 0.22 Å⁻¹ apart.", "The gap with spin–orbit coupling isn't calculated, since our PAW files with 4f electrons in the core are only scalar-relativistic. The change that VASP finds in the ground state's gap can't stand in for it, since that gap is closed or may be inverted."]}, "run_times": {"this_property": ["Our DFT code, HSE06 single point with band energies (8 atoms, 147 k-points, bands at 5 k-points): 2.2 min on 16 vCPUs (AMD EPYC)."]}}